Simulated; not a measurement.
{"compound": "Ga2(OSiMe3)2Cl4", "formula": "C6H18Cl4Ga2O2Si2", "g_per_mol": 459.6, "ligands_with_charges_guessed_from_their_bond_lengths": {"OSiMe3": "C[Si](C)(C)[O-], bound by 1 O to 2 metal atoms in the start", "Cl": "[Cl-], bound by 1 Cl in the start"}, "crystal": "This packing is hypothetical. The start is the measured structure of Al2(OSiMe3)2Cl4 (at 176 K, Kouvetakis et al., 2000, doi:10.1107/S0108270100017261; COD 2011646), with its Al replaced by Ga. A real crystal of the compound, if there is one, may pack or join in another way, which would probably make it less volatile. As it's used here, it's in P2_1/c and is made of molecules, with 2 C6H18Cl4Ga2O2Si2 in a primitive cell.", "method": "Plane-wave PAW DFT in VASP 6.6.1, at 520 eV, without spin–orbit coupling. rev-vdW-DF2 relaxed the crystal, with its cell and in its starting symmetry unless a mode at Γ proved clearly unstable, and the free molecule. r²SCAN-D4, r²SCAN+rVV10 and, in all but the dearest crystals, PBE0-D4 are single points on those structures. The compound is taken to stay this crystal and to evaporate whole: melting, other crystal forms, the loss of a ligand and decomposition weren't calculated, so a value doesn't show that it can be sublimed. Each molecule is in a cube that keeps it over 9 Å from its images, with a dipole correction. The crystal's k-mesh is 3×2×1 for its energies, in a primitive cell of 6.8×9.3×14.6 Å. PBE0's exact exchange is cut off at 7 Å in both phases. No other size of molecule was tried in the vapour. Every method shares rev-vdW-DF2's harmonic vibrations. The crystal has no thermal expansion or disorder, which overstates the entropy of sublimation and the pressure. The gas is ideal, with one conformer and any mirror image. Above its melting point the real pressure is the liquid's, which is lower. The vibrations come from finite differences, of 0.015 Å in the gas and 0.015 Å in the crystal, in a cell of 136 atoms at one k-point, with Phonopy and no dipole–dipole correction. Imaginary modes count as real, and none as under 8 cm⁻¹. By our own approximation, each group that can turn has a weak further spring, so that its entropy tends to a free rotor's and doesn't grow without limit.", "known_errors": ["In a check against measurements, rev-vdW-DF2 met our marks for enthalpies and temperatures, but missed our mark for changes between like compounds. They're mostly halides, carbonyls, cyclopentadienyls and β-diketonates, with no amide or alkoxide. Some vibrations, single points and gases' shapes were redone after its first scores.", "On 69 measured crystals the enthalpy's mean error was 13% in rev-vdW-DF2, 13% in r²SCAN-D4, 19% in r²SCAN+rVV10 and 11% in PBE0-D4, with biases of +8%, +3%, +17% and +3%. Part of that is the measurements', as two of one compound differ by 13% on average, in the 39 that have several. In rev-vdW-DF2 the change between 92 like pairs was off by 14 kJ/mol (81% of its mean size), with the right sign in 40 of the 53 changes of 10 kJ/mol or more.", "On 29, the kelvins at which a measured pressure is reached were off by 8%, 12%, 8% and 12%, in that order of methods, and the pressures by a mean 1.0, 1.6, 1.0 and 1.7 powers of ten. For the 16 metal-organics, hypothetical packings included, log10 of the calculated pressure over the measured one averaged +1.2, +1.9, +0.1 and +2.4, and 9 M(acac)3's entropies of sublimation were 12 to 20% too high, which r²SCAN+rVV10's high enthalpies offset.", "Hypothetical packings were off by 24% in 25 enthalpies and 15% in 6 temperatures, in rev-vdW-DF2. The worst temperature, ZrBr4's, was off by -44%.", "A second DFT program, our DFT code, repeated 44 early crystals' static energies on the same structures. It differed by a mean 1.5% in r²SCAN+rVV10, but was always lower in rev-vdW-DF2: by 4 to 7% for compounds with carbon, and by up to 18% for halides.", "In small crystals, 680 eV (six tested) or finer grids (five) moved the static energies by 0.6% at most. Another 3 Å on the least vacuum and the mesh's least repeat (eleven) moved them by up to 0.3%, or 2% in SbI3. A larger cell for the vibrations moved six crystals' entropies by up to 1.6%, and their lowest optical modes by up to 7%, but in 39 whose first cell had forces of over 0.04 eV/Å it moved the entropy by up to 6%, and in 17 of those a low mode by 10 to 58%. ", "For a random 30 early molecules of over 35 atoms, a longer search of the gas's shapes, from another seed, gained at most 0.6 kJ/mol (0.3% of the static energy). "], "spin": {"net_unpaired_electrons": "0", "about": "No other spin of the crystal's own molecule was calculated. The monomer's spin was chosen separately."}, "sublimation": [{"change": "Ga2(OSiMe3)2Cl4, crystal → Ga2(OSiMe3)2Cl4, gas", "static_energy_kJ_per_mol": {"rev-vdW-DF2": 108.8, "r²SCAN-D4": 98.7, "r²SCAN+rVV10": 106.7, "PBE0-D4": 110.2, "range": "11.5 kJ/mol, 11% of their mean size"}, "enthalpy_at_298_K_kJ_per_mol": {"rev-vdW-DF2": 104.2, "r²SCAN-D4": 94.0, "r²SCAN+rVV10": 102.0, "PBE0-D4": 105.6, "range": "11.6 kJ/mol, 11% of their mean size"}, "entropy_at_298_K_and_1_bar_J_per_mol_K": 239, "zero_point_change_kJ_per_mol": -3.4}, {"change": "1/2 Ga2(OSiMe3)2Cl4, crystal → GaC3Cl2H9OSi (the monomer), gas", "static_energy_kJ_per_mol": {"rev-vdW-DF2": 161.8, "r²SCAN-D4": 169.7, "r²SCAN+rVV10": 175.9, "PBE0-D4": 175.1, "range": "14.1 kJ/mol, 8% of their mean size"}, "enthalpy_at_298_K_kJ_per_mol": {"rev-vdW-DF2": 156.5, "r²SCAN-D4": 164.5, "r²SCAN+rVV10": 170.7, "PBE0-D4": 169.8, "range": "14.2 kJ/mol, 9% of their mean size"}, "entropy_at_298_K_and_1_bar_J_per_mol_K": 220, "zero_point_change_kJ_per_mol": -4.2}], "vapour_pressure_over_the_crystal": {"°C": [25, 75, 125], "log10_Pa": {"r²SCAN-D4": [1.0, 3.3, 5.1], "r²SCAN+rVV10": [-0.4, 2.2, 4.0], "PBE0-D4": [-1.0, 1.6, 3.6]}, "K_at_which_it_is_133_Pa_(1_Torr)": {"rev-vdW-DF2": 355, "r²SCAN-D4": 320, "r²SCAN+rVV10": 348, "PBE0-D4": 360, "range": "40 K, 12% of their mean size"}, "share_of_the_molecules_there": {"Ga2(OSiMe3)2Cl4": {"rev-vdW-DF2": 1.0, "r²SCAN-D4": 1.0, "r²SCAN+rVV10": 1.0, "PBE0-D4": 1.0}, "GaC3Cl2H9OSi (the monomer)": {"rev-vdW-DF2": 2.1e-09, "r²SCAN-D4": 3.5e-13, "r²SCAN+rVV10": 5.1e-12, "PBE0-D4": 5e-11}}}, "parts_of_the_first_static_energy_kJ_per_mol": {"parting_the_rigid_molecules_in_rev-vdW-DF2": 111.3, "their_relaxing_in_the_gas_in_rev-vdW-DF2": -2.5, "the_D4_term_of_r²SCAN-D4": 66.7, "the_D4_term_of_PBE0-D4": 115.8}, "in_rev-vdW-DF2": {"mean_bonds_Å": {"relaxed_crystal": {"Ga–Cl": 2.149, "Ga–O": 1.914, "Ga to Ga (bridged, and perhaps no bond)": 2.859}, "gas": {"Ga–Cl": 2.142, "Ga–O": 1.922, "Ga to Ga (bridged, and perhaps no bond)": 2.878}}, "crystal": {"density_g_per_cm3": 1.686, "short_contacts_between_molecules_Å": {"Cl···H": 2.79, "Cl···C": 3.65, "Cl···Si": 4.12}, "lowest_optical_modes_at_Γ_cm-1": "23 24 28 31 40 42 43 50 51 55 55 60", "space_group": "P2_1/c", "hall_symbol": "-P 2ybc", "cell_Å_and_degrees": [6.79, 9.307, 14.845, 90.0, 105.199, 90.0], "fractional_sites": "Ga 0.5388 0.4303 0.9206; Cl 0.7978 0.4914 0.8715; Cl 0.3409 0.2637 0.8477; Si 0.3015 0.7422 0.8778; O 0.3973 0.5965 0.9474; C 0.1866 0.6596 0.7612; C 0.1164 0.8302 0.9338; C 0.5199 0.8644 0.8788; H 0.0768 0.5748 0.7664; H 0.1062 0.7405 0.7108; H 0.3062 0.6119 0.7326; H 0.9955 0.7560 0.9414; H 0.1951 0.8720 0.0036; H 0.0433 0.9227 0.8915; H 0.6294 0.8144 0.8453; H 0.4636 0.9645 0.8410; H 0.6011 0.8930 0.9512"}, "gas": {"Ga2(OSiMe3)2Cl4": {"search": "The learned potential OrbMol-v2 relaxed 16 shaken starts, with any groups turned, and no other isomer tried. DFT relaxed the shape that it has in the crystal's start, and the potential's lowest. They ended within 0.3 kJ/mol.", "ligand_atoms_at_bonding_distance": "Ga has 2 Cl and 2 O (×2)", "dipole_D": 0.0, "symmetry_within_0.3_Å": {"symmetry_number": 2}, "lowest_modes_cm-1": "18 21 21 42 45 53 58 66 93 100 101 114", "structure_Å": "Ga -0.010 0.766 1.218; Ga 0.010 -0.766 -1.218; Cl -1.309 2.455 1.434; Cl 1.273 0.237 2.850; Cl 1.309 -2.455 -1.434; Cl -1.273 -0.237 -2.850; Si 1.834 1.993 -1.237; Si -1.834 -1.993 1.237; O 0.885 0.780 -0.483; O -0.885 -0.780 0.483; C 2.851 2.756 0.130; C 2.873 1.100 -2.505; C 0.675 3.227 -2.022; C -2.851 -2.756 -0.130; C -2.873 -1.100 2.505; C -0.675 -3.227 2.022; H 3.475 2.004 0.636; H 3.517 3.534 -0.277; H 2.213 3.237 0.889; H 3.498 0.322 -2.039; H 2.248 0.620 -3.275; H 3.541 1.810 -3.021; H 0.021 3.689 -1.266; H 1.240 4.030 -2.522; H 0.034 2.742 -2.774; H -3.475 -2.004 -0.636; H -3.517 -3.534 0.277; H -2.213 -3.237 -0.889; H -3.498 -0.322 2.039; H -2.248 -0.620 3.275; H -3.541 -1.810 3.021; H -0.021 -3.689 1.266; H -1.240 -4.030 2.522; H -0.034 -2.742 2.774"}, "GaC3Cl2H9OSi (the monomer)": {"search": "The learned potential OrbMol-v2 relaxed 32 shaken starts, with its groups turned and its ligands swung about the metal. DFT relaxed the shape that it has in the crystal's start, and the potential's lowest. They ended within 0.3 kJ/mol.", "net_unpaired_electrons": 0, "ligand_atoms_at_bonding_distance": "Ga has 2 Cl and 1 O", "dipole_D": 1.9, "symmetry_within_0.3_Å": {"symmetry_number": 1}, "lowest_modes_cm-1": "21 39 53 113 127 135 138 160 165 175 192 216", "structure_Å": "Ga 0.255 -0.888 0.087; Cl 1.494 -0.416 1.756; Cl 0.139 -2.894 -0.581; Si -0.842 2.007 -0.527; O -0.673 0.348 -0.749; C 0.831 2.830 -0.720; C -2.027 2.566 -1.861; C -1.540 2.335 1.181; H 1.270 2.613 -1.707; H 0.743 3.925 -0.627; H 1.538 2.487 0.052; H -1.628 2.343 -2.862; H -2.999 2.057 -1.763; H -2.205 3.651 -1.799; H -0.853 1.988 1.969; H -1.707 3.413 1.337; H -2.506 1.824 1.320"}}}, "run_times": ["r²SCAN single point on a molecule, to choose its spin, in VASP, 2 runs (17 to 34 atoms): 40 to 66 s each on 16 vCPUs (AMD EPYC).", "rev-vdW-DF2 relaxation of a crystal and its cell in VASP (68 atoms): 430 s on 16 vCPUs (AMD EPYC).", "rev-vdW-DF2 force constants of a crystal by finite differences in VASP, 2 runs (136 atoms): 3,651 to 4,406 s each on 16 vCPUs (AMD EPYC).", "phonons and free energies from the force constants, in Phonopy (68 atoms): 5 s on 4 vCPUs (AMD EPYC).", "single points on a crystal, up to r²SCAN+rVV10, in VASP (68 atoms): 509 s on 16 vCPUs (AMD EPYC).", "single points on a crystal, up to PBE0, in VASP (68 atoms): 854 s on 16 vCPUs (AMD EPYC).", "rev-vdW-DF2 single point on a molecule in its crystal's shape, in VASP (34 atoms): 105 s on 16 vCPUs (AMD EPYC).", "a search of a molecule's shapes, with the learned potential OrbMol-v2, 2 runs (17 to 34 atoms): 31 to 41 s each on 8 vCPUs (AMD EPYC).", "rev-vdW-DF2 relaxation of a molecule in VASP, 4 runs (17 to 34 atoms): 195 to 586 s each on 16 vCPUs (AMD EPYC, Intel Xeon).", "rev-vdW-DF2 force constants of a molecule by finite differences in VASP, 3 runs (17 to 34 atoms): 1,560 to 2,085 s each on 16 vCPUs (AMD EPYC, Intel Xeon).", "single points on a molecule, up to r²SCAN+rVV10, in VASP, 2 runs (17 to 34 atoms): 253 to 856 s each on 16 vCPUs (AMD EPYC).", "single points on a molecule, up to PBE0, in VASP, 2 runs (17 to 34 atoms): 90 to 251 s each on 16 vCPUs (AMD EPYC)."]}